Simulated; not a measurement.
{"case": "Te in place of Si at the interface of C49-TiSi₂(010) on Si(001)", "method": "The results below are calculated by density functional theory, and not measured. Each follows the name of its functional. The learned potential PET-MAD relaxed 226 starting structures. From its lowest, undistorted sites and displacements of the best, r²SCAN in our DFT code (PAW, 500 eV, Gaussian smearing of 0.1 eV) relaxed 22 to 0.02 eV/Å on a shifted 3×3 k-mesh, and gave the listed sites' values on 6×6. The slab has a dipole correction. Its two ends are held, at the distance that PET-MAD's relaxation or else the clean cell gave, unless r²SCAN's stress across it was over 0.3 GPa and so reset that. HSE06, also in our DFT code, ran on the whole cell at r²SCAN's structures. Its value is its difference from r²SCAN on 4×4, added to r²SCAN's. Taking that on 3×3 instead moves the energies and shifts that are given by up to 0.03 eV. For 4 of HSE06's sites our DFT code warned that a state with a gap or unpaired electrons might lie lower, which wasn't pursued. Band edges are the bulk crystal's in the same functional, placed in the cell by the potential at its atoms. For the lower density, only each region's lowest site, and any undistorted rival of a distorted one, were relaxed again by r²SCAN in a wider cell, with spin where they had it and values on 3×3. The meshes leave a change of under about 0.03 eV between the densities unresolved. A site has spin only where a moment is given. Nothing has spin–orbit coupling.", "check_against_measurements": "This method failed its check against measurements: r²SCAN missed 14 segregation and partition energies at silicides and germanides by 0.46 eV (root mean square), against 0.28 eV for guessing zero, though nearly all of those rest on one study each and about half weren't at equilibrium. Its shifts at the lowest site missed 22 measured changes in the effective barrier, mostly at unknown densities of dopant, by 0.26 eV, against 0.29 eV for guessing no change, and had the right sign for only 11 of the 15 that were 0.1 eV or more. No measurement tested the segregation energy from the semiconductor's interior, which site is lowest, the barriers themselves, or any value in HSE06 or at the lower density.", "numerical_checks": "In 24 cases at contacts, r²SCAN single points in VASP came within 0.08 eV of our DFT code's for one segregation energy each and any shift, and a finer k-mesh moved those by up to 0.04 eV. A longer search found no lower site for that energy but for a form of Se in Si that only a dense sheet can take. A slab thinner by a fifth moved four dopants' energies at one contact by up to 0.07 eV from the semiconductor's interior and 0.13 eV from the metal's.", "limits": "This is one ordered interface at 0 K, with one dopant atom in each cell. It has no steps, dislocations, vacancies, clusters or second phases, which can dominate a real sample, and nothing tests whether so much of the dopant would dissolve.", "interface": "Calculated figures here are r²SCAN's, unless another method is named. C49-TiSi₂ (space group Cmcm, with a = 3.53, b = 13.52 and c = 3.57 Å before straining) is laid with its (010) face on Si(001), and its [0 0 1] direction along the semiconductor's [1 3 0]. The semiconductor has r²SCAN's own lattice, and the contact is strained to fit it, by −3.4% along that direction and −2.4% across it. That leaves it under a mean compression of 8.3 GPa, which a relaxed film lacks. That stress raises a dopant's energy inside the contact by about 0.26 eV for each 5 Å³ that it adds, and does the opposite for one that shrinks the crystal. This orientation was picked because it fits a small cell, and needn't be the one in which a real film grows. The Si ends in a plane of 4 Si, with 1 bond between those atoms. The next plane has 5 Si, and the one over it 5 Ti. The bonds from the semiconductor to the contact, up to 1.2 times the sum of the covalent radii, are 6 Si–Si of 2.36 to 2.56 Å and 4 Si–Ti of 2.67 to 2.79 Å. The slab has 29 Å of the semiconductor under 17 Å of the contact. The contact's far face is held on the strained crystal's sites, and is bare. Hydrogen closes every bond of the semiconductor's far face. The learned potential PET-MAD searched over where each crystal ends and how the two lie, with single atoms of Ti and Si added or removed, and r²SCAN relaxed 10 of its lowest structures. The lowest of those was taken. Short anneals with that potential then found no lower arrangement of the same atoms, and in r²SCAN another is only 0.10 eV higher. The search may have missed a lower structure, and kept only abrupt ones, so any mixing or further reaction of the two crystals is left out. The structure wasn't compared with a measured one.", "definitions": "The segregation energy is that of the cell with Te on the lowest site found at the interface, less that with it on the lowest found in one side's interior, both in place of Si. It is negative where the dopant prefers the interface, which reaches from about 3.9 Å under the boundary to 4.7 Å over it. The boundary is the height at which Si, below, meets C49-TiSi₂. The energies in sites count from that lowest site at the interface. Every cell is neutral and has one dopant, so in an interior too the dopants form a sheet. Its carriers can pass to the other side, 1 to 2 nm away, so that reference isn't a bulk crystal's at a set Fermi level. The shift is the doped cell's barrier for electrons less the clean cell's, from the electrostatic potential at the deep atoms of each side, so that it includes any band bending in the first 1 to 2 nm. The barrier for holes changes by as much the other way. A barrier lies between the Fermi level and a band edge of bulk Si, and is negative where the Fermi level is in that band. Te was also tried in place of Ti or as an interstitial, with DFT only where the potential put that near the lowest. Sites that replace different atoms are compared at the chemical potentials that the crystals Si and TiSi₂ set.", "warnings": ["Some of these results are doubtful; see the notes after them."], "dopant_density_in_1e14_per_cm2": 1.69, "segregation_energy_eV": {"from the interior of Si": {"r2SCAN": -2.59, "HSE06": -2.67}, "from the interior of C49-TiSi₂": {"r2SCAN": null, "HSE06": null}}, "electron_barrier_shift_eV": {"r2SCAN": null, "HSE06": null}, "lowest_site_at_the_interface": {"relaxed_in": "r2SCAN", "place": "the first atomic layer of C49-TiSi₂", "sort": "in place of Si", "height_over_the_boundary_A": 0.3, "neighbours": "4 Ti at 2.80 to 2.83 Å", "replaces_atom": 88, "an_atom_beside_it_bonds_to_one_beside_its_copy_in_the_next_cell": true, "largest_move_of_another_atom_A": 0.8}, "partition_energy_eV": {"inside C49-TiSi₂ less inside Si": {"r2SCAN": null, "HSE06": null}}, "barriers_eV": {"r2SCAN": {"clean": {"for electrons": 0.4, "for holes": 0.38}}, "HSE06": {"clean": {"for electrons": 0.53, "for holes": 0.62}}}, "at_a_lower_density_in_r2SCAN": {"dopant_density_in_1e14_per_cm2": 0.84, "segregation_energy_eV": {"from the interior of Si": -2.36, "from the interior of C49-TiSi₂": -2.86}, "electron_barrier_shift_eV": 0.11, "neighbours_at_the_interface": "1 Si at 2.67 Å and 4 Ti at 2.68 to 2.82 Å"}, "sites": [{"relaxed_in": "r2SCAN", "place": "the interior of Si", "sort": "in place of Si", "height_over_the_boundary_A": -15.8, "neighbours": "2 Si at 2.54 Å", "replaces_atom": 61, "an_atom_beside_it_bonds_to_one_beside_its_copy_in_the_next_cell": true, "largest_move_of_another_atom_A": 0.8, "counts_as_the_interface": false, "energy_eV": {"r2SCAN": 2.59, "HSE06": 2.67}, "raises_the_upper_ends_levels_against_the_lowers_by_eV": {"r2SCAN": -0.14}}, {"relaxed_in": "r2SCAN", "place": "the sixth atomic layer of Si", "sort": "in place of Si", "height_over_the_boundary_A": -7.7, "neighbours": "4 Si at 2.63 to 2.78 Å", "replaces_atom": 49, "counts_as_the_interface": false, "energy_eV": {"r2SCAN": 2.62}, "raises_the_upper_ends_levels_against_the_lowers_by_eV": {"r2SCAN": 0.38}}, {"relaxed_in": "r2SCAN", "place": "the third atomic layer of Si", "sort": "in place of Si", "height_over_the_boundary_A": -3.6, "neighbours": "3 Si at 2.56 to 2.59 Å", "replaces_atom": 79, "largest_move_of_another_atom_A": 1.2, "counts_as_the_interface": true, "energy_eV": {"r2SCAN": 1.76, "HSE06": 1.74}, "electron_barrier_shift_eV": {"r2SCAN": -0.39, "HSE06": -0.51}}, {"relaxed_in": "r2SCAN", "place": "the first atomic layer of Si", "sort": "in place of Si", "height_over_the_boundary_A": -1.0, "neighbours": "2 Si at 2.56 to 2.58 Å and 1 Ti at 2.88 Å", "replaces_atom": 81, "counts_as_the_interface": true, "energy_eV": {"r2SCAN": 0.94}, "electron_barrier_shift_eV": {"r2SCAN": -0.19}}, {"relaxed_in": "r2SCAN", "place": "the first atomic layer of C49-TiSi₂", "sort": "in place of Si", "height_over_the_boundary_A": 0.3, "neighbours": "4 Ti at 2.80 to 2.83 Å", "replaces_atom": 88, "an_atom_beside_it_bonds_to_one_beside_its_copy_in_the_next_cell": true, "largest_move_of_another_atom_A": 0.8, "counts_as_the_interface": true, "energy_eV": {"r2SCAN": 0.0, "HSE06": 0.0}, "electron_barrier_shift_eV": {"r2SCAN": null, "HSE06": null}}, {"relaxed_in": "r2SCAN", "place": "the first atomic layer of C49-TiSi₂", "sort": "in place of Si", "height_over_the_boundary_A": 0.5, "neighbours": "1 Si at 2.53 Å and 4 Ti at 2.71 to 2.83 Å", "replaces_atom": 82, "moved_off_that_site_A": 0.5, "counts_as_the_interface": true, "energy_eV": {"r2SCAN": 0.44}, "electron_barrier_shift_eV": {"r2SCAN": -0.01}}, {"relaxed_in": "r2SCAN", "place": "the first atomic layer of C49-TiSi₂", "sort": "in place of Si", "height_over_the_boundary_A": 0.5, "neighbours": "1 Si at 2.67 Å and 4 Ti at 2.69 to 2.83 Å", "replaces_atom": 94, "counts_as_the_interface": true, "energy_eV": {"r2SCAN": 0.49}, "electron_barrier_shift_eV": {"r2SCAN": 0.11}}, {"relaxed_in": "r2SCAN", "place": "the interior of C49-TiSi₂", "sort": "in place of Si", "height_over_the_boundary_A": 10.6, "neighbours": "4 Si at 2.60 Å and 4 Ti at 2.69 to 2.70 Å", "replaces_atom": 139, "counts_as_the_interface": false, "energy_eV": {"r2SCAN": 3.45}}, {"relaxed_in": "r2SCAN", "place": "the interior of C49-TiSi₂", "sort": "in place of Si", "height_over_the_boundary_A": 10.6, "neighbours": "4 Si at 2.60 Å and 4 Ti at 2.69 to 2.70 Å", "replaces_atom": 140, "counts_as_the_interface": false, "energy_eV": {"r2SCAN": 3.4, "HSE06": 3.44}}], "change_in_an_electrons_potential_energy": {"about": "In r²SCAN, with the dopant on that lowest site: the median over the other atoms in slices of 4 Å, against the deep atoms of Si.", "height_over_the_boundary_A": [-29, -26, -23, -19, -14, -10, -6, -2, 3, 7, 10, 14, 17], "eV": [0.0, 0.0, 0.0, 0.0, 0.0, 0.0, 0.0, 0.03, -0.09, -0.1, -0.11, -0.11, -0.1]}, "why_null": ["For r²SCAN's segregation energy from C49-TiSi₂, HSE06's segregation energy from C49-TiSi₂, r²SCAN's shift, HSE06's shift, r²SCAN's partition energy, HSE06's partition energy and a shift in sites: a site's form may exist only in a dense sheet, and no wider cell bore it out."], "structures": {"about": "Cartesian positions in Å, both relaxed in r²SCAN. The doped one has the lowest site at the interface, and began from PET-MAD's relaxed structure. Atoms count from 1.", "cell": [[7.6993, 0.0, 0.0], [0.0, 7.6993, 0.0], [0.0, 0.0, 61.1547]], "boundary_z": 37.22, "held_atoms": [1, 2, 9, 10, 17, 18, 25, 26, 33, 34, 35, 36, 37, 38, 39, 40, 141, 143, 144, 149, 151, 152, 157, 159, 160, 165, 167, 168, 173, 175, 176], "clean": ["Si 3.557 3.854 7.873", "Si 3.905 5.779 9.159", "Si 5.825 1.930 10.520", "Si 5.788 3.855 11.880", "Si 0.014 0.005 13.240", "Si 0.016 1.930 14.601", "Si 1.941 5.780 15.962", "Si 1.941 0.005 17.323", "Si 3.558 0.004 7.873", "Si 3.905 1.929 9.159", "Si 5.825 5.779 10.520", "Si 5.788 0.005 11.880", "Si 0.014 3.855 13.240", "Si 0.016 5.780 14.601", "Si 1.941 1.930 15.962", "Si 1.941 3.856 17.323", "Si 7.406 3.855 7.877", "Si 0.056 5.780 9.162", "Si 1.976 1.930 10.520", "Si 1.939 3.855 11.880", "Si 3.864 0.005 13.241", "Si 3.866 1.930 14.602", "Si 5.791 5.780 15.963", "Si 5.791 0.006 17.325", "Si 7.405 0.005 7.877", "Si 0.055 1.930 9.162", "Si 1.977 5.780 10.520", "Si 1.939 0.005 11.880", "Si 3.864 3.855 13.241", "Si 3.866 5.780 14.602", "Si 5.791 1.930 15.963", "Si 5.791 3.855 17.325", "H 2.084 3.853 7.670", "H 4.124 3.854 6.500", "H 2.085 0.004 7.669", "H 4.125 0.004 6.500", "H 0.270 3.855 6.503", "H 5.932 3.857 7.678", "H 5.931 0.006 7.679", "H 0.269 0.005 6.503", "Si 3.865 3.856 18.685", "Si 3.865 5.781 20.047", "Si 5.790 1.931 21.404", "Si 5.790 3.855 22.765", "Si 0.012 0.007 24.131", "Si 0.013 1.932 25.493", "Si 1.941 5.781 26.832", "Si 1.935 7.697 28.195", "Si 3.852 3.857 29.578", "Si 3.865 0.006 18.685", "Si 3.864 1.931 20.046", "Si 5.791 5.781 21.406", "Si 5.791 0.008 22.765", "Si 0.011 3.855 24.130", "Si 0.007 5.780 25.491", "Si 1.941 1.932 26.847", "Si 1.947 3.865 28.195", "Si 3.840 0.003 29.572", "Si 0.017 3.856 18.685", "Si 0.017 5.780 20.047", "Si 1.941 1.931 21.411", "Si 1.941 3.857 22.774", "Si 3.871 0.007 24.130", "Si 3.869 1.931 25.493", "Si 5.791 5.781 26.871", "Si 5.788 0.012 28.233", "Si 0.042 3.861 29.572", "Si 0.017 0.006 18.685", "Si 0.018 1.931 20.046", "Si 1.941 5.781 21.410", "Si 1.941 0.006 22.774", "Si 3.869 3.856 24.131", "Si 3.875 5.782 25.491", "Si 5.791 1.931 26.862", "Si 5.794 3.851 28.233", "Si 0.031 0.006 29.578", "Si 3.858 5.783 30.941", "Si 5.791 1.932 32.186", "Si 5.746 3.801 33.576", "Si 7.690 7.697 35.047", "Si 0.005 1.911 36.420", "Si 3.450 6.584 38.231", "Si 3.818 1.926 30.931", "Si 5.791 5.782 32.290", "Si 5.836 0.063 33.577", "Si 7.598 3.819 35.003", "Si 7.041 5.776 36.259", "Si 1.941 1.935 37.767", "Si 0.025 5.780 30.941", "Si 1.941 1.932 32.390", "Si 1.907 3.900 33.739", "Si 3.984 0.047 35.004", "Si 3.878 1.955 36.421", "Si 6.501 0.504 38.177", "Si 0.065 1.937 30.931", "Si 1.941 5.782 32.319", "Si 1.975 7.664 33.739", "Si 3.892 3.867 35.048", "Si 4.540 5.789 36.260", "Si 5.080 3.367 38.178", "Ti 1.166 7.320 38.961", "Ti 6.557 0.385 42.940", "Si 1.170 7.319 43.556", "Si 7.329 6.559 40.881", "Si 0.401 1.165 40.927", "Ti 4.208 1.212 38.957", "Ti 1.941 1.936 42.971", "Si 4.256 1.167 43.559", "Si 2.696 0.401 40.921", "Si 3.481 2.706 40.927", "Ti 2.716 4.250 38.961", "Ti 0.389 5.016 42.934", "Si 2.711 4.252 43.556", "Si 1.185 3.470 40.921", "Si 1.941 5.785 40.912", "Ti 7.373 2.658 38.957", "Ti 5.024 3.486 42.940", "Si 7.325 2.704 43.559", "Si 5.790 1.936 40.916", "Si 6.557 4.242 40.883", "Ti 5.791 5.785 38.748", "Ti 3.493 6.555 42.934", "Si 5.790 5.785 43.573", "Si 4.252 5.012 40.881", "Si 5.024 7.328 40.883", "Si 0.433 4.986 38.231", "Ti 2.710 0.396 45.803", "Si 0.400 1.162 45.160", "Ti 5.790 1.936 45.805", "Si 3.481 2.709 45.160", "Ti 4.252 5.016 45.806", "Si 1.941 5.785 45.165", "Ti 1.171 3.476 45.803", "Si 6.561 4.243 45.169", "Ti 7.329 6.555 45.806", "Si 5.020 7.327 45.169", "Ti 0.401 1.166 49.816", "Si 2.710 0.396 50.507", "Si 1.171 7.326 47.814", "Si 1.941 1.936 47.817", "Ti 4.250 1.166 52.649", "Si 1.941 1.936 52.151", "Si 2.711 0.397 54.654", "Si 3.480 2.706 54.655", "Ti 3.481 2.706 49.816", "Si 5.790 1.936 50.507", "Si 4.251 1.166 47.815", "Si 5.020 3.476 47.819", "Ti 7.330 2.706 52.649", "Si 5.020 3.476 52.151", "Si 5.790 1.936 54.654", "Si 6.560 4.246 54.655", "Ti 1.941 5.786 49.816", "Si 4.250 5.016 50.507", "Si 2.710 4.246 47.814", "Si 3.480 6.557 47.819", "Ti 5.790 5.786 52.649", "Si 3.481 6.556 52.150", "Si 4.250 5.016 54.654", "Si 5.020 7.326 54.655", "Ti 6.560 4.246 49.818", "Si 1.171 3.476 50.507", "Si 7.330 2.706 47.815", "Si 0.401 5.015 47.819", "Ti 2.710 4.246 52.649", "Si 0.401 5.016 52.150", "Si 1.171 3.476 54.654", "Si 1.941 5.786 54.655", "Ti 5.021 7.326 49.818", "Si 7.330 6.556 50.507", "Si 5.790 5.786 47.816", "Si 6.561 0.396 47.819", "Ti 1.171 7.326 52.649", "Si 6.560 0.396 52.151", "Si 7.330 6.556 54.654", "Si 0.401 1.166 54.655"], "doped": ["Si 3.557 3.854 7.806", "Si 3.905 5.779 9.092", "Si 5.824 1.930 10.452", "Si 5.787 3.855 11.811", "Si 0.012 0.005 13.171", "Si 0.014 1.930 14.532", "Si 1.939 5.780 15.892", "Si 1.938 0.005 17.252", "Si 3.558 0.004 7.806", "Si 3.905 1.929 9.092", "Si 5.825 5.779 10.452", "Si 5.787 0.005 11.811", "Si 0.012 3.855 13.171", "Si 0.014 5.780 14.532", "Si 1.939 1.930 15.892", "Si 1.938 3.855 17.252", "Si 7.406 3.855 7.810", "Si 0.056 5.780 9.095", "Si 1.976 1.930 10.452", "Si 1.938 3.855 11.811", "Si 3.863 0.005 13.172", "Si 3.864 1.930 14.532", "Si 5.789 5.780 15.894", "Si 5.788 0.006 17.255", "Si 7.405 0.005 7.810", "Si 0.055 1.930 9.094", "Si 1.977 5.780 10.452", "Si 1.938 0.006 11.812", "Si 3.863 3.855 13.172", "Si 3.864 5.780 14.532", "Si 5.789 1.930 15.894", "Si 5.788 3.855 17.255", "H 2.084 3.853 7.603", "H 4.124 3.854 6.433", "H 2.085 0.004 7.602", "H 4.125 0.004 6.433", "H 0.270 3.855 6.436", "H 5.932 3.857 7.611", "H 5.931 0.006 7.612", "H 0.269 0.005 6.436", "Si 3.861 3.855 18.614", "Si 3.860 5.780 19.975", "Si 5.786 1.931 21.331", "Si 5.785 3.855 22.690", "Si 0.004 0.006 24.058", "Si 0.000 1.932 25.419", "Si 1.935 5.781 26.755", "Si 1.928 7.704 28.108", "Si 3.831 3.857 29.505", "Si 3.861 0.006 18.614", "Si 3.859 1.930 19.975", "Si 5.786 5.780 21.331", "Si 5.787 0.006 22.690", "Si 0.003 3.856 24.057", "Si -0.001 5.780 25.418", "Si 1.935 1.931 26.759", "Si 1.941 3.858 28.108", "Si 3.820 0.008 29.496", "Si 0.015 3.855 18.614", "Si 0.015 5.780 19.975", "Si 1.937 1.931 21.341", "Si 1.936 3.856 22.704", "Si 3.869 0.006 24.057", "Si 3.870 1.930 25.419", "Si 5.785 5.781 26.803", "Si 5.782 0.008 28.172", "Si 0.049 3.856 29.496", "Si 0.015 0.006 18.615", "Si 0.015 1.931 19.975", "Si 1.937 5.780 21.341", "Si 1.936 0.006 22.704", "Si 3.868 3.855 24.058", "Si 3.872 5.781 25.418", "Si 5.785 1.931 26.801", "Si 5.787 3.855 28.172", "Si 0.038 0.006 29.505", "Si 3.815 5.788 30.862", "Si 5.784 1.931 32.110", "Si 5.738 3.844 33.445", "Si 7.626 7.747 34.975", "Si -0.738 1.982 36.212", "Si 3.457 6.538 38.177", "Si 3.807 1.927 30.861", "Si 5.783 5.781 32.133", "Si 5.828 0.018 33.445", "Si 7.556 3.867 34.903", "Si 7.031 5.799 36.193", "Te 1.934 1.935 37.504", "Si 0.053 5.775 30.862", "Si 1.933 1.932 32.328", "Si 1.919 3.869 33.719", "Si 4.010 -0.003 34.902", "Si 4.602 1.882 36.211", "Si 6.534 0.472 38.260", "Si 0.061 1.936 30.861", "Si 1.934 5.781 32.310", "Si 1.948 7.694 33.719", "Si 3.940 3.816 34.975", "Si 4.534 5.764 36.194", "Si 5.033 3.397 38.260", "Ti 1.185 7.328 38.957", "Ti 6.553 0.384 42.930", "Si 1.163 7.319 43.554", "Si 7.326 6.560 40.885", "Si 0.396 1.170 40.921", "Ti 4.216 1.182 38.943", "Ti 1.935 1.935 42.966", "Si 4.250 1.167 43.556", "Si 2.697 0.400 40.916", "Si 3.473 2.699 40.921", "Ti 2.682 4.240 38.956", "Ti 0.384 5.014 42.937", "Si 2.707 4.250 43.554", "Si 1.171 3.469 40.916", "Si 1.934 5.784 40.922", "Ti 7.351 2.686 38.943", "Ti 5.016 3.485 42.930", "Si 7.319 2.703 43.555", "Si 5.784 1.934 40.903", "Si 6.549 4.246 40.882", "Ti 5.783 5.784 38.762", "Ti 3.485 6.555 42.937", "Si 5.784 5.784 43.577", "Si 4.242 5.009 40.884", "Si 5.018 7.322 40.882", "Si 0.410 5.030 38.178", "Ti 2.705 0.396 45.801", "Si 0.394 1.162 45.158", "Ti 5.786 1.935 45.802", "Si 3.478 2.708 45.158", "Ti 4.247 5.015 45.803", "Si 1.936 5.785 45.161", "Ti 1.167 3.474 45.801", "Si 6.558 4.242 45.169", "Ti 7.324 6.555 45.803", "Si 5.013 7.327 45.169", "Ti 0.399 1.166 49.815", "Si 2.708 0.396 50.505", "Si 1.167 7.325 47.813", "Si 1.937 1.935 47.815", "Ti 4.250 1.166 52.649", "Si 1.940 1.936 52.148", "Si 2.711 0.397 54.654", "Si 3.480 2.706 54.655", "Ti 3.478 2.705 49.815", "Si 5.788 1.936 50.505", "Si 4.247 1.166 47.813", "Si 5.017 3.475 47.818", "Ti 7.330 2.706 52.649", "Si 5.019 3.476 52.150", "Si 5.790 1.936 54.654", "Si 6.560 4.246 54.655", "Ti 1.938 5.785 49.814", "Si 4.248 5.015 50.505", "Si 2.707 4.245 47.813", "Si 3.477 6.556 47.817", "Ti 5.790 5.786 52.649", "Si 3.480 6.556 52.149", "Si 4.250 5.016 54.654", "Si 5.020 7.326 54.655", "Ti 6.557 4.245 49.815", "Si 1.169 3.476 50.505", "Si 7.327 2.705 47.812", "Si 0.398 5.014 47.817", "Ti 2.710 4.246 52.649", "Si 0.400 5.016 52.149", "Si 1.171 3.476 54.654", "Si 1.941 5.786 54.655", "Ti 5.019 7.325 49.815", "Si 7.328 6.555 50.505", "Si 5.787 5.785 47.814", "Si 6.557 0.395 47.818", "Ti 1.171 7.326 52.649", "Si 6.560 0.396 52.149", "Si 7.330 6.556 54.654", "Si 0.401 1.166 54.655"]}, "notes_on_the_results": {"warnings": ["On some of the other sites r²SCAN's Fermi level reaches a band edge, which limits their shifts.", "In r²SCAN the fit leaves C49-TiSi₂ under a mean pressure of 8.3 GPa, which can move a misfitting dopant's energy there by tenths of an eV from a relaxed film's.", "At the interface, the lowest site is a distorted one only at the higher density, and the lower density's values take an undistorted one.", "On one or more of the main sites, an atom beside Te bonds to one beside its copy in the next cell. A lone dopant may not be able to take that form, so any values at the lower density are the better guide.", "In r²SCAN the segregation energy from Si changes by +0.23 eV at the lower density, so the main value isn't a lone dopant's."]}, "run_times": ["r²SCAN relaxation in our DFT code, 37 runs (176 to 352 atoms): 179 to 1,129 s each on 16 vCPUs (AMD EPYC, Intel Xeon).", "search of the dopant's sites with the learned potential PET-MAD (176 atoms): 838 s on 16 vCPUs (AMD EPYC).", "r²SCAN single point in our DFT code, 24 runs (176 to 352 atoms): 122 to 575 s each on 16 vCPUs (AMD EPYC, Intel Xeon).", "HSE06 single point in our DFT code, 5 runs (176 atoms): 418 to 773 s each on 60 vCPUs (Intel Xeon).", "HSE06 single point in our DFT code, 5 runs (176 atoms): 283 to 409 s each on 32 vCPUs (AMD EPYC).", "r²SCAN single point in our DFT code, 4 runs (352 atoms): 326 to 406 s each on 32 vCPUs (AMD EPYC).", "r²SCAN band edges of a bulk crystal in our DFT code, 2 runs (2 atoms): 5 s each on 16 vCPUs (AMD EPYC).", "HSE06 band edges of a bulk crystal in our DFT code (2 atoms): 7 s on 16 vCPUs (AMD EPYC)."]}